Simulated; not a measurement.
{"formula": "CuB2S4O16", "space_group": "P-1", "property": "vacancy", "of": {"defect": "O vacancy", "site": ["O", "2i", 0.3003, 0.4877, 0.7926], "charge": 0}, "method": {"name": "r²SCAN supercell, relaxed in a fixed cell", "program": "dft", "known_error": "In 25 pure metals the vacancy's energy was 0.3 eV from the measured one on average and up to 1.1 eV off, and O's in twelve oxides 0.8 eV and up to 1.9; no alloy or metallic compound was checked, and of magnetic compounds only two oxides, whose O vacancies were 0.3 and 0.9 eV too high."}, "notes": ["It is in a ferromagnetic supercell of 115 atoms that repeats every 11.0 Å.", "In the compound the chemical potential of O is at most its element's, and wherever it is lower, the vacancy costs less by as much.", "Only the neutral defect was calculated, though in a crystal with a gap a charged one may cost less.", "An element's sites are numbered in the order in which the structure lists them.", "The remaining notes are on the crystal's structure and ground state.", "r²SCAN can choose the wrong magnetic order, or give one to a crystal that really has none."], "caution": "The crystal's structure or ground state is in some doubt; see the notes after the results.", "structure": {"cell": {"a": 5.305, "b": 7.218, "c": 7.93, "alpha": 73.13, "beta": 70.89, "gamma": 85.53}, "sites": [["Cu", "1a", 0, 0, 0], ["B", "2i", 0.0976, 0.2751, 0.4642], ["S", "2i", 0.092, 0.42, 0.7502], ["S", "2i", 0.2818, 0.9918, 0.2947], ["O", "2i", 0.091, 0.072, 0.1966], ["O", "2i", 0.0826, 0.7351, 0.1049], ["O", "2i", 0.1062, 0.4221, 0.2917], ["O", "2i", 0.1802, 0.7944, 0.4338], ["O", "2i", 0.2139, 0.3558, 0.5725], ["O", "2i", 0.2817, 0.1201, 0.4176], ["O", "2i", 0.3003, 0.4877, 0.7926], ["O", "2i", 0.4516, 0.0328, 0.8121]], "relaxed_in": "r²SCAN", "starting_structure": "a measured one from the Crystallography Open Database"}, "values": {"formation_energy_with_its_atom_put_in_its_element_eV": 2.07, "the_same_with_no_atom_moved_eV": 2.23, "element_as": "O₂ molecules", "change_of_net_moment_muB": 0.0}, "ground_state": {"method": "r²SCAN", "program": "dft", "energy_above_hull_meV_per_atom": 0, "magnetic_order": "ferromagnetic", "kind_of_order_is_decided_in_this_method": false}, "notes_on_the_results": {"notes": ["Of the sites that DFT relaxed, the cheapest is O7.", "Relaxing moves the nearest atom, S, by 0.08 Å inwards.", "The crystal's gap in r²SCAN is 1.71 eV, and the vacancy leaves no level deep in it, and no free electrons or holes. Its filled levels lie in the valence band or near it, so any electrons that it frees lie that low, which doesn't rule out a deep donor.", "A learned potential (PET-OMat) gave DFT its first guesses, and found no other low minimum by pushing the atoms around this vacancy. Also relaxed: O8, 0.16 eV higher (its largest move is Cu's 0.17 Å); O1, 0.60 eV higher (its largest move is O's 0.19 Å); O2, 0.74 eV higher (its largest move is S's 0.22 Å). Further sites were relaxed only with that potential, which puts O5, O6, O4 and O3 higher, though it can misrank them.", "The remaining notes are on the crystal's structure and ground state.", "The magnetic order is undecided, since the lowest states are too close to rank with confidence.", "Without a U, the gap in r²SCAN of a compound with moments on an open d shell can be several times too narrow."]}, "run_times": {"this_property": ["The learned potential PET-OMat, relaxations of a supercell with a vacancy (114 atoms, 8 defect positions): 3.7 min on 16 vCPUs (AMD EPYC).", "r²SCAN relaxation in a fixed cell, 5 runs (8 k-points, spin-polarised): from 99 s to 2.0 min (both of those: 114 atoms, 6 steps) on 16 vCPUs (AMD EPYC), summing to 9.1 min.", "r²SCAN single point, 7 runs (spin-polarised): from 9 s (23 atoms, 40 k-points) to 1.8 min (114 atoms, 18 k-points) on 16 vCPUs (AMD EPYC), summing to 5.5 min.", "Together these used 4.9 vCPU-hours.", "Its runs, timed or not, include those on the perfect crystal, but not any shared ones behind its element's energy."]}}